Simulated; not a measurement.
{"formula": "MgGa6Sn", "space_group": "P4/mmm", "property": "optical response and colour of a metal", "method": {"name": "r²SCAN", "program": "dft", "known_error": "In our tests on 21 metals, its reflectance near 633 nm missed the measured one by 4 percentage points in the median, but by 19 to 28 in copper, TiN and AuAl₂, and in an earlier test by 38 in VN."}, "notes": ["The spectrum is that of independent particles, without local fields or spin–orbit coupling. The free electrons' damping isn't calculated, but taken as 0.1 eV. The transitions between bands are smeared by 0.1 eV, and their lifetimes, which would smooth peaks and dips, are left out.", "A reflectance is a flat surface's at normal incidence, and the colour is that of its mirror reflection in daylight. They and ε are means over polarisations. The film is free-standing and has that mean ε, and the sunlight is AM1.5G. The sphere is far smaller than the wavelength, and a value for a range is a mean over photon energy.", "The lowest plasmon is taken as the first energy at which ε₁ rises through zero with an ε₂ under 2, or under 5 if that zero is sharp. The strongest peak of energy loss can lie far higher. Over 8 eV ε₁ often grazes zero, so the plasmon can be many eV wide, and another zero could have counted. Its energy hasn't been tested against measurement.", "The remaining notes are on the crystal's structure and ground state.", "r²SCAN puts grey tin, the reference for Sn, about 0.1 eV per atom too far below white tin, the metal (against the real difference in Mehl et al., arXiv:2010.07168). So a metal's formation energy can be about 0.1 eV too high for each Sn atom, as our fit to measured intermetallics also finds, with a wide scatter. That changes its energy above the hull only where elemental Sn is a competing phase."], "values": {"unscreened_plasma_energy_of_free_electrons_eV": 9.14, "polarisation_of_plasmon_and_onset": "none, as they are those of the mean ε", "lowest_plasmon_eV": 13.55, "interband_onset_eV": null, "reflectance_percent": {"450 nm": 90, "550 nm": 90, "633 nm": 89, "650 nm": 89}, "permittivity_at_633_nm": {"ε1": -52, "ε2": 25}, "interband_ε2": {"0.5 eV": 238, "0.75 eV": 122, "1 eV": 93, "1.25 eV": 70, "1.5 eV": 45, "2 eV": 23, "3 eV": 6.2, "5 eV": 1.3}, "plasmonic_quality_−ε1/ε2_at_633_nm": 2.1, "colour_CIELAB": {"L*": 96, "a*": 0, "b*": 0, "C*": 0}, "sunlight_absorbed_by_an_opaque_piece_percent": 10, "daylight_through_a_10_nm_film_percent": 9, "width_of_hyperbolic_range_eV": 0.0, "absorption_of_a_small_sphere_in_water_um2_per_um3": {"400 to 700 nm": 2.8, "700 to 1350 nm": 0.84}, "mean_interband_ε2_from_800_to_2500_nm": 101}, "structure": {"cell": {"a": 4.111, "c": 9.098}, "sites": [["Mg", "1a", 0, 0, 0], ["Ga", "1c", 0.5, 0.5, 0], ["Ga", "1d", 0.5, 0.5, 0.5], ["Ga", "4i", 0, 0.5, 0.2332], ["Sn", "1b", 0, 0, 0.5]], "relaxed_in": "r²SCAN", "starting_structure": "a calculated one from the Alexandria database"}, "ground_state": {"method": "r²SCAN", "program": "dft", "energy_above_hull_meV_per_atom": 154, "magnetic_order": "none"}, "notes_on_the_results": {"notes": ["The free electrons' plasma energy is 9.14 eV (9.2 across c and 9.1 along c). With the transitions between bands, the lowest plasmon lies at 13.55 eV, where the mean ε₁ rises through zero and ε₂, with the free electrons' part, is 0.07.", "The mean ε₂ of the transitions between bands is already over 1 at 0.3 eV, the lowest energy that is looked at, so no onset is given. A clear window, in which it stays under 1 just above the plasmon, is looked for only where the plasmon lies under 5 eV.", "At 633 nm, depending on the polarisation, it reflects 89% across c and 91% along c, a contrast of 2 points.", "The absorption of a small sphere of it in water has no strong, clear peak between 0.5 and 5 eV, but rises to 30 μm² per μm³ by 5 eV. The sphere's plasmon needs ε₁ near −3.5 and a small ε₂."]}, "run_times": {"this_property": ["r²SCAN single point with independent-particle optics (8 atoms, 384 k-points, 192-point k-mesh for the optics, 99 bands, k·p interpolation between the k-points): 68 s on 4 vCPUs (AMD EPYC)."]}}